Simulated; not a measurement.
{"step": "CH3CH2OH* → CH2CH2OH* + H*", "covered_by": "(EtCp)*, 3 in the cell, or 1.9 a nm²", "abbreviations": {"EtCp": "ethylcyclopentadienyl, C7H9"}, "face": "Ir(111)", "about": "Part of a network of reactions for the thermal atomic layer deposition of Ir on itself. The slab was cut from the crystal at rev-vdW-DF2's lattice (a = 3.859 Å), and is 11.1 Å thick, with its lowest 67% of atoms held. In rev-vdW-DF2's tests of this slab with Cl, CO and an adatom, a finer k-mesh than the energies' moved an energy of adsorption by up to 0.02 eV (1.0%), a wider cell (where the site was the same) by 0.05 eV (2.3%), and more held layers by 0.06 eV (2.9%), where the percentages are of those energies' mean size.", "method": "Plane-wave PAW DFT in our DFT code. rev-vdW-DF2 made the structures and vibrations, from starts that learned potentials proposed, and r²SCAN+rVV10, optB88-vdW and RPBE are single points on those structures. optB88-vdW is close kin to rev-vdW-DF2, so their agreement shows little. RPBE has no dispersion, so it binds large fragments too weakly, to the slab and to each other. A star marks what is adsorbed. Energies are electronic, with no zero-point energy unless they say so. PET-MAD ran with D3 dispersion. The slab is Ir150, with its lowest 100 atoms held, in a cell of 1.61 nm² by 30 Å, with a dipole correction. Its k-mesh is 2×2 shifted for structures and 3×3 shifted for energies, which are extrapolated from a Gaussian smearing of 0.2 eV. Each energy had a search for lower electronic states. rev-vdW-DF2's also tested for a magnet, and the other methods have spin only where it found one. In a bond or a structure the slab's atoms are marked (s) and the layer's (l), and z is from the slab's highest atom under the layer alone. Atoms count as bonded within 1.22 times the sum of their covalent radii plus 0.1 Å, and hollows of different stacking aren't told apart. Wavenumbers are with the slab held still, so by the reduced mass the stretch of a bond to one of its atoms is too low, by up to about half where that atom is much the lighter. The layer is held still too, so the stretch of a heavy atom's bond to one of its light atoms can be several times too low. The layer's copies are spectators, and whatever the equation names is added to them. Every structure has that same count, which stay whole on the slab but are arranged anew, and its energy is taken against the layer alone, as its own search arranged it, which needn't be the lowest way. What is added can squeeze the spectators into the rest of a small cell, which can cost more than on a wide face at this coverage. Only a metal atom that is added, bare or in a complex, may bond to spectators, and not if one of its ligands is their like. Any other bond to one counts as another species, and so as another step. Whether such a layer would form, or last at a process's temperature, isn't tested here. Each reactant and product is at its lowest found, in a cell of its own with the whole layer.", "the_layer_alone_in_rev-vdW-DF2": {"copies_by_their_bonds": {"C to 1 Ir (×5)": 3}}, "search": "The learned potential PET-MAD began 18 scans and 40 guesses with the bonds half made, tried tops in 64 further arrangements of the spectators, and refined the lowest. DFT tried 3 of its lowest paths, and a lower one may exist. Moves between sites, of the spectators too, are taken to be faster than the step.", "known_errors": ["Against 15 barriers of small molecules on Ru, Rh, Ir and NiAl, derived from measurements (three are those of functionals that match molecular beams, one of them RPBE), the mean absolute error was 0.41 eV (46% of the mean size) in rev-vdW-DF2, 0.50 (55%) in r²SCAN+rVV10, 0.35 (39%) in optB88-vdW and 0.16 (18%) in RPBE. On average rev-vdW-DF2 put the 7 from the gas 0.56 eV (77%) too low, the 5 splittings on the surface 0.29 eV (31%) too low and the 3 recombinations 0.28 eV (22%) too high. In rev-vdW-DF2, 29 differences between them of over 0.2 eV (0.87 on average) were 58% off, and 86% had the right sign. So rev-vdW-DF2 missed our pass mark (0.2 eV and 25%, with differences under 50% off and 85% right in sign). RPBE met it. Trends between faces are barely tested. No measured case had a halogen, a precursor or a large ligand, or was on Mo or a silicide.", "That check is of clean faces. Among spectators only two values were checked, water's binding among O on Ru and CO's barrier to burning among O on Rh (with 0.44 of a layer, against the measured 0.5), and the mean absolute error was 0.18 eV (20% of the mean size) in rev-vdW-DF2, 0.33 (37%) in r²SCAN+rVV10, 0.18 (21%) in optB88-vdW and 0.27 (30%) in RPBE. These are too few for a pass.", "A lower arrangement may exist. A fragment that is no step's reactant has seldom had such a start.", "Of 161 random states and tops on covered faces, a search twice as long from another seed found one lower by over 0.1 eV for 29 (18%), by 1.12 eV at most, and only a higher one for 25. It found one for 1 of the 2 that had none.", "In 14 random cases with no spin in the narrower cells, VASP's r²SCAN+rVV10 gave the saddles' heights over their two ends within 0.008 eV of this program's on average (1.0% of their mean size), and 0.04 eV at worst."], "outcome": "The top is a saddle that was converged on DFT's forces, with a negative curvature along its mode. DFT relaxations from its two sides gave the structures before and after it. Those could stop at 0.05 eV/Å, so either may be a shelf and no true minimum.", "top_above_the_reactants_eV": {"covered": {"rev-vdW-DF2": 0.86, "r²SCAN+rVV10": 0.71, "optB88-vdW": 1.02, "RPBE": 1.42, "range": "0.71 eV, 71% of their mean size (0.31 eV without RPBE)"}, "clean": {"rev-vdW-DF2": 0.63, "r²SCAN+rVV10": 0.55, "optB88-vdW": 0.74, "RPBE": 0.9}}, "top_above_the_free_molecule_eV": {"covered": {"rev-vdW-DF2": 0.19, "r²SCAN+rVV10": -0.03, "optB88-vdW": 0.21, "RPBE": 1.3, "range": "1.33 eV, 308% of their mean size (0.24 eV without RPBE)", "signs": "too near zero to tell"}, "clean": {"rev-vdW-DF2": -0.16, "r²SCAN+rVV10": -0.45, "optB88-vdW": -0.08, "RPBE": 0.93}}, "top_above_the_products_eV": {"covered": {"rev-vdW-DF2": 0.84, "r²SCAN+rVV10": 0.87, "optB88-vdW": 0.9, "RPBE": 1.19, "range": "0.35 eV, 37% of their mean size (0.06 eV without RPBE)"}, "clean": {"rev-vdW-DF2": 0.86, "r²SCAN+rVV10": 0.91, "optB88-vdW": 0.91, "RPBE": 0.83}}, "reaction_energy_eV": {"covered": {"rev-vdW-DF2": 0.02, "r²SCAN+rVV10": -0.16, "optB88-vdW": 0.12, "RPBE": 0.22, "range": "0.38 eV, 292% of their mean size (0.28 eV without RPBE)", "signs": "differ"}, "clean": {"rev-vdW-DF2": -0.23, "r²SCAN+rVV10": -0.36, "optB88-vdW": -0.16, "RPBE": 0.07}}, "rise_of_the_top_from_the_clean_face_eV": {"rev-vdW-DF2": 0.35, "r²SCAN+rVV10": 0.42, "optB88-vdW": 0.29, "RPBE": 0.37, "range": "0.13 eV, 36% of their mean size (0.13 eV without RPBE)", "signs": "agree"}, "rates": {"about": "By transition-state theory, at kT/h over the highest in free energy of the top and the two sides, with no tunnelling, diffusion or count of equivalent paths. Where two fragments meet, a constant is per site, and is to be multiplied by both coverages. The adsorbate's atoms vibrate harmonically on a rigid slab, with imaginary modes and those under 50 cm⁻¹ raised to that, which understates the entropy of what is loosely bound. They leave out the layer's own vibrations and the entropy of its arrangements.", "°C": [200, 300, 400], "forward": {"rev-vdW-DF2_zero_point_change_to_the_top_eV": -0.11, "rev-vdW-DF2_prefactor_over_the_top_at_300_°C_per_s": "1.0e+11", "log10_rate_constant_per_s": {"rev-vdW-DF2": [3.0, 4.4, 5.4], "r²SCAN+rVV10": [4.6, 5.7, 6.5], "optB88-vdW": [1.4, 3.1, 4.2], "RPBE": [-2.9, -0.5, 1.2], "range": [7.5, 6.2, 5.3], "range_without_RPBE": [3.2, 2.6, 2.3]}}, "backward": {"rev-vdW-DF2_zero_point_change_to_the_top_eV": -0.04, "rev-vdW-DF2_prefactor_over_the_top_at_300_°C_per_s": "1.2e+13", "log10_rate_constant_per_s": {"rev-vdW-DF2": [4.5, 6.0, 7.1], "r²SCAN+rVV10": [4.2, 5.8, 6.9], "optB88-vdW": [3.8, 5.5, 6.7], "RPBE": [0.7, 2.9, 4.5], "range": [3.8, 3.1, 2.6], "range_without_RPBE": [0.7, 0.5, 0.4]}}, "from_the_gas": {"about": "Of an ideal gas that is trapped at every collision, and then either leaves or takes this step, on 15 sites a nm². It assumes a free way to where the path begins, which may be a ready hole in the layer, so the real chance may be orders of magnitude lower.", "collisions_per_site_and_s_at_10_Pa": [12000.0, 11000.0, 10000.0], "log10_chance_per_collision_if_the_way_in_is_free": {"rev-vdW-DF2": [-5.9, -5.7, -5.4], "r²SCAN+rVV10": [-3.6, -3.7, -3.8], "optB88-vdW": [-6.1, -5.8, -5.6], "RPBE": [-17.8, -15.5, -13.8], "range": [14.2, 11.8, 10.0], "range_without_RPBE": [2.5, 2.1, 1.8]}}}, "in_rev-vdW-DF2": {"apart": {"CH3CH2OH*": "no bond to the slab", "CH2CH2OH*": "C to 1 Ir; O to 1 Ir", "H*": "H to 1 Ir"}, "along_the_path": {"before": {"eV_against_the_top_on_the_structures_mesh": -0.77, "parting_C1–H4_Å": 1.1, "bonded": "no bond to the slab"}, "top": {"eV_against_the_top_on_the_structures_mesh": 0.0, "parting_C1–H4_Å": 1.44, "bonded": "C to 1 Ir; H to 1 Ir; O to 1 Ir"}, "after": {"eV_against_the_top_on_the_structures_mesh": -0.71, "parting_C1–H4_Å": 2.76, "bonded": "C to 1 Ir; H to 2 Ir; O to 1 Ir"}}, "at_the_top": {"bonds_to_the_slab_Å": {"C1–Ir(s)": [2.3], "H4–Ir(s)": [1.66], "O8–Ir(s)": [2.36]}, "own_bonds_Å": {"C1–H2": 1.1, "C1–H3": 1.11, "C1–C5": 1.51, "C5–H6": 1.1, "C5–H7": 1.11, "C5–O8": 1.45, "O8–H9": 0.99}, "bader_charge_e": 0.02, "bader_charges_e": {"C1": -0.13, "H2": 0.05, "H3": 0.02, "H4": 0.06, "C5": 0.46, "H6": 0.03, "H7": 0.01, "O8": -1.04, "H9": 0.55}, "work_function_eV": {"the_layer_alone": 3.85, "with_it": 3.62}, "wavenumbers_cm-1": "807i 96 123 134 185 251 371 404 497 567 739 904 908 1032 1061 1153 1218 1282 1352 1380 1415 1901 2888 2899 2943 3001 3374", "to_the_nearest_spectators_Å": ["H2–H(l) 2.38", "O8–H(l) 2.55", "H4–H(l) 3.22"], "structure_Å": "C1 0.00 0.00 2.21; H2 0.12 -1.09 2.29; H3 0.80 0.43 2.85; H4 0.61 0.88 1.26; C5 -1.33 0.49 2.73; H6 -1.47 1.56 2.53; H7 -1.41 0.31 3.82; O8 -2.48 -0.15 2.11; H9 -2.30 -1.12 2.02; Ir(s) 0.09 0.05 -0.09; Ir(s) -2.63 0.07 -0.23; H(l) 0.71 -3.39 2.45; H(l) -4.58 1.28 2.33; H(l) 2.11 3.51 2.37"}}, "notes": ["CH3CH2OH* is bound differently on the clean face (O to 1 Ir), so the two faces' values are of unlike states.", "Some of the clean face's values are from a cell of another width."], "doubts": ["The barrier to getting through the layer from the gas has no estimate here, and may be what limits this step."], "run_times": ["a search for a fragment's layers with the learned potential PET-MAD (262 atoms): 4,219 s on 16 vCPUs (AMD EPYC).", "anneals by molecular dynamics, and relaxations with a learned potential, and not DFT (198 atoms): 129 s on one shared H100.", "relaxations with a learned potential, and not DFT (198 atoms): 2 s on one shared H100.", "rev-vdW-DF2 relaxation of a slab in our DFT code, 4 runs (198 atoms): 288 to 540 s each on 16 vCPUs (AMD EPYC).", "a run of our DFT code that needed more memory, 2 runs (198 atoms): 354 to 375 s each on 16 vCPUs (AMD EPYC).", "rev-vdW-DF2 single point on a slab in our DFT code, with a search for lower electronic states, 3 runs (198 to 207 atoms): 757 to 4,242 s each on 32 vCPUs (AMD EPYC, Intel Xeon).", "a search for a fragment's poses with the learned potential PET-MAD (159 atoms): 1,469 s on 16 vCPUs (Intel Xeon).", "a search for a step's saddles with the learned potential PET-MAD, 2 runs (159 to 207 atoms): 1,741 to 2,416 s each on 16 vCPUs (AMD EPYC).", "a search for a fragment's poses among spectators with the learned potential PET-MAD (207 atoms): 1,187 s on 16 vCPUs (Intel Xeon).", "rev-vdW-DF2 search for a saddle and its ends in our DFT code, with the learned potential PET-MAD choosing the steps (207 atoms): 3,297 s on 16 vCPUs (AMD EPYC).", "r²SCAN+rVV10 single point on a slab in our DFT code, with a search for lower electronic states (198 atoms): 1,107 s on 16 vCPUs (AMD EPYC).", "optB88-vdW single point on a slab in our DFT code, with a search for lower electronic states (198 atoms): 340 s on 16 vCPUs (AMD EPYC).", "RPBE single point on a slab in our DFT code, with a search for lower electronic states (198 atoms): 311 s on 16 vCPUs (AMD EPYC).", "rev-vdW-DF2 single point on a slab in our DFT code, with a search for lower electronic states (198 atoms): 130 s on 16 vCPUs (AMD EPYC).", "r²SCAN+rVV10 single point on a slab in our DFT code, with a search for lower electronic states (207 atoms): 2,232 s on 32 vCPUs (Intel Xeon).", "optB88-vdW single point on a slab in our DFT code, with a search for lower electronic states (207 atoms): 162 s on 32 vCPUs (AMD EPYC).", "RPBE single point on a slab in our DFT code, with a search for lower electronic states (207 atoms): 137 s on 32 vCPUs (Intel Xeon).", "rev-vdW-DF2 force constants of an adsorbate by finite differences in our DFT code, 2 runs (207 atoms): 1,240 to 2,985 s each on 16 vCPUs (AMD EPYC, Intel Xeon)."]}